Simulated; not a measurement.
{"formula": "Hf3VSe8", "space_group": "R-3m", "property": "plasma frequency and Fermi velocity", "method": {"name": "r²SCAN+rVV10", "program": "The DFT code and BoltzTraP2 26.3.1", "known_error": "In our tests on 28 metals, its plasma frequencies missed the measured ones by 13% in the median and were mostly too high, most of all in the magnets Fe and FeSn, at 1.7 and 2.6 times the measured."}, "notes": ["BoltzTraP2 interpolated the bands from 3913 irreducible k-points. The sums over the Fermi surface are at 300 K, without spin–orbit coupling, averaged over magnetic domains. The plasma frequency is Drude's, unscreened. All electrons are taken to have one mean free path λ, which isn't calculated. Correlations that make electrons heavier are left out.", "These are the figures of the magnetic order that is given, and can change much with that order.", "The remaining notes are on the crystal's structure and ground state.", "Without a U, r²SCAN+rVV10 can turn an insulating sulfide or selenide with moments into a metal, as r²SCAN did GaV₄S₈ in our tests, though most such metals had no gap in HSE06 either.", "r²SCAN+rVV10 can give a metal moments that are too large, or that the real one lacks, and can choose the wrong order."], "caution": "Some of these results are doubtful; see the notes after them.", "structure": {"cell": {"a": 7.356, "c": 19.032}, "sites": [["Hf", "9d", 0.5, 0, 0.5], ["V", "3b", 0, 0, 0.5], ["Se", "6c", 0, 0, 0.2504], ["Se", "18h", 0.1612, 0.8388, 0.581]], "relaxed_in": "r²SCAN+rVV10", "starting_structure": "a calculated one from the Alexandria database"}, "values": {"plasma_frequency_eV": 1.4, "rms_fermi_velocity_1e5_m_per_s": 2.78, "resistivity_times_mean_free_path_1e-16_ohm_m2": 76.3, "lowest_plasma_frequency_eV": 0.34, "highest_plasma_frequency_eV": 1.7, "resistivity_times_mean_free_path_along_best_axis_1e-16_ohm_m2": 52.3, "resistivity_times_mean_free_path_along_worst_axis_1e-16_ohm_m2": 954, "spin_polarisation_of_current_percent": 26}, "ground_state": {"method": "r²SCAN+rVV10", "program": "dft", "energy_above_hull_meV_per_atom": 51, "magnetic_order": "ferromagnetic", "kind_of_order_is_decided_in_this_method": false}, "notes_on_the_results": {"notes": ["The plasma frequency is 1.70 eV in the ab plane and 0.34 along c, with a root mean square of 1.40.", "The resistivity times λ is 52.3 × 10⁻¹⁶ Ω m² in the ab plane and 954 along c, with a harmonic mean of 76.3.", "The mean plasma frequency is 1.11 eV for the majority spin and 0.85 eV for the minority spin, which add in squares. In these sums the two spins have 0.20 and 0.05 states per eV and atom, with root-mean-square velocities of 2.45 and 3.87 × 10⁵ m/s. With one relaxation time, the current's spin polarisation is 26%, in favour of the majority spin.", "In this method it has few carriers, whose number rests on a slight overlap of the bands, so these figures are only rough.", "The remaining notes are on the crystal's structure and ground state.", "The magnetic order is undecided, since the lowest states are too close to rank with confidence."]}, "run_times": {"this_property": ["r²SCAN+rVV10 single point with band energies, 16 runs (12 atoms, 300 k-points, spin-polarised): from 95 s (bands at 198 k-points) to 5.9 min (bands at 652 k-points) on 16 vCPUs, summing to 48 min.", "BoltzTraP2, band interpolation and Boltzmann transport, 4 runs (12 atoms, 8 bands): from 4 s (80 irreducible k-points) to 10 s (1,459 irreducible k-points) on 4 vCPUs (AMD EPYC), summing to 22 s.", "BoltzTraP2, band interpolation and Boltzmann transport (12 atoms, 8 bands, 3,913 irreducible k-points): 41 s on 32 vCPUs (AMD EPYC).", "Together these used 13 vCPU-hours."]}}